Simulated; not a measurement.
{"fragment": "SiClF", "formula": "SiClF", "face": "PtSi(011)", "about": "Part of a network of reactions for the thermal atomic layer deposition of PtSi on itself. The slab was cut from the crystal at rev-vdW-DF2's lattice (a = 5.657, b = 3.626, c = 5.967 Å), and is 8.2 Å thick, with its lowest 50% of atoms held and Si outermost. In rev-vdW-DF2 it had the lowest surface energy of 37 endings of 9 low-index faces that aren't polar, each in its smallest cell, at chemical potentials midway between those of the film's equilibria with its two neighbouring solids. In rev-vdW-DF2's tests of this slab with Cl, CO and an adatom, a finer k-mesh than the energies' moved an energy of adsorption by up to 0.02 eV (1.4%), and more held layers by 0.11 eV (9.7%), where the percentages are of those energies' mean size.", "method": "Plane-wave PAW DFT. rev-vdW-DF2 made the structures and vibrations, from starts that learned potentials proposed, and r²SCAN+rVV10, optB88-vdW and RPBE are single points on those structures. optB88-vdW is close kin to rev-vdW-DF2, so their agreement shows little, and RPBE has no dispersion, so it binds large fragments too weakly. A star marks what is adsorbed. Each fragment is alone in its cell on a clean face, where a film that grows is crowded and rough. Energies are electronic, with no zero-point energy unless they say so. The slab is Pt48Si48, with its lowest 48 atoms held, in a cell of 1.58 nm² by 25 Å, with a dipole correction. Its k-mesh is 2×2 shifted for structures and 2×2 shifted for energies, which are extrapolated from a Gaussian smearing of 0.2 eV. Each energy had a search for lower electronic states. rev-vdW-DF2's also tested for a magnet, and the other methods have spin only where it found one. Free molecules and solids were relaxed in rev-vdW-DF2 too, in cells and meshes of their own, and each method has one cutoff for them and the slab. Atoms count as bonded within 1.22 times the sum of their covalent radii plus 0.1 Å, and hollows of different stacking aren't told apart. Wavenumbers are with the slab held still, so by the reduced mass the stretch of a bond to one of its atoms is too low, by up to about half where that atom is much the lighter.", "search": "The learned potential PET-MAD relaxed 112 starts, which were made by docking it at random sites. It then tried 64 changes to the lowest. Another learned potential relaxed 144 more starts. DFT relaxed 5 of the proposed structures.", "known_errors": ["Against 9 binding energies of H, O and small molecules on Ru, Rh and Ir, derived from measurements, the mean absolute error was 0.33 eV (29% of the mean size) in rev-vdW-DF2, 0.49 (43%) in r²SCAN+rVV10, 0.33 (29%) in optB88-vdW and 0.29 (25%) in RPBE. In rev-vdW-DF2, all of them were too strong. RPBE's error is mostly that of NH₃ and two alkanes, which it binds too weakly or not at all. In rev-vdW-DF2, 7 differences between them of over 0.2 eV (0.61 on average) were 25% off, and 100% had the right sign. So rev-vdW-DF2 missed our pass mark (0.2 eV and 25%, with differences under 50% off and 85% right in sign). Trends between faces are barely tested. No measured case had a halogen, a precursor or a large ligand, or was on Mo or a compound.", "A random 75 early fragments were searched again, about three times as hard and from another seed. In rev-vdW-DF2 that found a state over 0.1 eV lower (3% of a mean formation energy) in 6 of them, by at most 0.8 eV. The larger ones among them had had about 50 to 65 starts on PET-MAD, where later ones have 112."], "first_starts_that_became_something_else_on_PET-MAD": {"SiCl* + F*": 13, "SiF* + Cl*": 7, "Cl* + F* + Si*": 3}, "formation_energy_eV": {"reaction": "HF(g) + SiH4(g) + HCl(g) → SiClF* + 3 H2(g)", "rev-vdW-DF2": -2.65, "r²SCAN+rVV10": -2.74, "optB88-vdW": -2.71, "RPBE": -1.9, "range": "0.84 eV, 34% of their mean size (0.09 eV without RPBE)", "signs": "agree"}, "in_rev-vdW-DF2": {"bonded": "Si to 2 Pt and 1 Si", "bonds_to_the_slab_Å": {"Si2–Si(s)": [2.45], "Si2–Pt(s)": [2.45, 2.98]}, "own_bonds_Å": {"F1–Si2": 1.62, "Si2–Cl3": 2.08}, "bader_charge_e": 0.22, "bader_charges_e": {"F1": -0.86, "Si2": 1.82, "Cl3": -0.74}, "work_function_eV": {"clean": 5.07, "with_it": 5.3}, "d_band_centre_of_the_bonded_atoms_when_clean_eV": -3.4, "largest_move_of_a_slab_atom_Å": 0.34, "wavenumbers_cm-1": "47 75 124 130 155 266 287 499 801", "poses_and_their_eV_above_it_on_the_structures_mesh": [["Si to 2 Pt and 1 Si", 0.0], ["Si to 2 Si", 0.07], ["Si to 2 Si", 0.09], ["Si to 1 Pt and 1 Si", 0.19]], "structure_Å": "F1 0.00 0.00 2.10; Si2 0.13 1.29 1.13; Cl3 0.57 2.83 2.46; Pt(s) -0.17 3.02 -1.28; Pt(s) 1.80 0.96 -0.64; Si(s) -1.99 1.73 -0.01"}, "run_times": ["a search for a fragment's poses with the learned potential PET-MAD (99 atoms): 400 s on 16 vCPUs (AMD EPYC).", "relaxations with a learned potential, and not DFT (99 atoms): 17 s on one shared H100.", "rev-vdW-DF2 relaxation of a slab, 6 runs (96 to 99 atoms): 43 to 864 s each on 16 vCPUs (AMD EPYC, Intel Xeon).", "rev-vdW-DF2 single point on a slab, with a search for lower electronic states, 3 runs (96 to 99 atoms): 25 to 299 s each on 16 vCPUs (AMD EPYC).", "r²SCAN+rVV10 single point on a slab, with a search for lower electronic states, 2 runs (96 to 99 atoms): 137 to 203 s each on 16 vCPUs (AMD EPYC).", "optB88-vdW single point on a slab, with a search for lower electronic states, 2 runs (96 to 99 atoms): 42 to 52 s each on 16 vCPUs (AMD EPYC, Intel Xeon).", "RPBE single point on a slab, with a search for lower electronic states, 2 runs (96 to 99 atoms): 25 to 28 s each on 16 vCPUs (AMD EPYC).", "rev-vdW-DF2 force constants of an adsorbate by finite differences in the DFT code (99 atoms): 424 s on 16 vCPUs (Intel Xeon)."]}